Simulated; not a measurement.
{"series": "Guests making the same hops into vacancies of amorphous Ir₄₅Ta₅₅, in which only the guest changes", "guest": "Pd", "host": "amorphous Ir₄₅Ta₅₅", "what": "One Pd atom on a site of Ir or Ta, hopping into a vacancy of that site's element beside it. A real glass needn't diffuse by vacancies, which can close up, above all when it's warm.", "method": "Plane-wave PAW DFT in our DFT code, in neutral cells at the host's own lattice, with a Gaussian smearing of 0.1 eV and no vibrational terms. r²SCAN relaxed the atoms to about 0.025 eV/Å, and ran climbing-image elastic bands to 0.06, at the one k-point (¼, ¼, ¼) and without the program's default test that a top has only one unstable direction. Its energies are single points with a search for lower electronic states, on a shifted 2×2×2 mesh, with a smooth cutoff centred on 570 eV, and are extrapolated to no smearing. PBEsol and RPBE have the same structures, scaled to the host's volume in that functional, with no relaxation or search of their own, so a very low barrier can come out negative. They start from r²SCAN's state, or for a foreign guest from V to Ni afresh, with a moment on it.", "search": "The learned potential PET-MAD-S 1.6 tried 24 random vacancies, each with up to three of its nearest like atoms. 20 stayed open at both ends of a hop with a barrier, and each took its easiest such hop. r²SCAN ran 12 of them for the host's own atom, and these are among those that it confirmed. So they aren't a fair sample of all its sites, and probably favour that atom over a guest. A guest starts from that atom's band. The potential also relaxed three bowed paths for it, and r²SCAN ran the lowest that went another way, if that was about as low. Other neighbours' hops, and the vacancy's way back round the guest, weren't tried.", "definitions": "The substitution energy is that of exchanging a host atom for the guest, with both elements as reservoirs. It and the binding count from any lower state to which the host relaxed once its atom was put back (host_settled_by_eV). A vacancy's formation energy is against its own element too. The binding is positive where the guest makes the vacancy cheaper to form. The barrier is the path's top over its start. The activation over the host's own atom is the guest's barrier, less that atom's on the same hop and less the binding. An element's reference is its crystal, relaxed in each functional: face-centred cubic Pd (μB an atom: 0.4 in r²SCAN, 0.2 in PBEsol, 0.4 in RPBE, though the real metal is no magnet); face-centred cubic Ir; body-centred cubic Ta. A rate is (kT/h) exp(−barrier/kT), with that prefactor assumed, for a guest that is already at the start. It ignores the hop back, and so is no rate of diffusion. Neighbours lie within 0.45 Å of the sum of the two covalent radii. Charges and volumes are Bader's, and are null where the program warned of unstable basins at or beside the guest, and for Be, whose charges proved erratic. Moments are Hirshfeld's, and in a host that is otherwise no magnet a small one on the cell alone may be an artefact. atoms_near lists those within 3.6 Å of the guest, by their x, y and z from it in Å. band is at the one k-point, and gives each image's distance of the guest from its start in Å, and its energy in eV. Of the other bands, an unfinished one was usually stopped as too high, so its top is no saddle, and one to no well ends under 0.05 eV below its top. band's_warnings are the program's own codes. estimated_change_at_a_relaxed_volume_eV comes from the pressures and the bulk modulus, and isn't included in any value.", "lab_check": "This missed its check. In 14 cases in glasses of metals alone, changes between guests in the main method's mean activation over the host's own atom were set against those in measured activation energies of diffusion (Hahn et al., 1987; Dörner and Mehrer, 1991; Sharma et al., 1994; Faupel et al., 2003). They were off by a mean of 0.28 eV, or 99% of their measured size, and 3 of the 6 over 0.3 eV had the right sign. No barrier, binding, substitution energy or vacancy's energy was checked by itself.", "known_errors": "Sites differ, and one guest's barriers in one host scatter by a median 60% of their mean. A missed path leaves a barrier too high. Twice as many bowed paths from another seed moved 48 barriers by a mean of 0.000 eV (0.0% of their mean size). Going from the one k-point to the mesh moved 1309 barriers of voids and vacancies by a mean of 0.05 eV (5% of their mean size), and a 3×3×3 mesh then moved 16 voids' barriers by a mean of 0.02 eV (1% of their mean size). VASP's r²SCAN, on the same structures, differed from 23 barriers by a mean of 0.005 eV (0.5% of their mean size). The test of a top's order left 13 voids' barriers unchanged, 12 of them in metallic glasses. Three more, in trial cells of nitrides, gave no comparison, as the repeat found a lower start. No larger cell was tried.", "the_host": {"cells": "3 periodic cells with no surface, chosen from four or five for a low energy and no strong Bragg peak, though so small a cell can be partly ordered or demixed. Learned potentials quenched them from the melt (NEP89, under 1 GPa, at about 40 and 100 K/ps; PET-MAD-S 1.6 at about 70 K/ps). The learned PET-MAD-S 1.6 annealed each briefly and kept whichever of 630 or more local disturbances, swaps of unlike atoms among them, lowered it, and r²SCAN relaxed it to about zero stress. Such a glass can still settle further, and a deposited film can be more porous, less pure or crystalline.", "atoms_in_a_cell": {"Ir": 45, "Ta": 55}, "in_r²SCAN_without_spin": {"density_g_cm3": 18.39, "one_cell's_rough_bulk_modulus_GPa": 260, "states_at_the_Fermi_level_per_eV_and_atom": 0.63, "mean_Bader_charges_e": {"Ir": -1.43, "Ta": 1.17}}}, "over_the_hops": {"on_Ir_sites": {"substitution_energy_eV": {"count": 2, "mean": {"r²SCAN": 0.6, "PBEsol": 0.4, "RPBE": 0.52}, "r²SCAN's_range": [0.56, 0.64], "r²SCAN's_standard_error": 0.04, "methods'_agreement_beyond_0.05_eV": {"on_each_member's_sign": {"agree": 2, "disagree": 0}, "on_each_pair's_order": {"agree": 0, "disagree": 0, "too_close_to_tell": 1}}}, "binding_to_the_vacancy_eV": {"count": 2, "mean": {"r²SCAN": -0.02, "PBEsol": -0.01, "RPBE": -0.01}, "r²SCAN's_range": [-0.08, 0.04], "r²SCAN's_standard_error": 0.06, "methods'_agreement_beyond_0.05_eV": {"on_each_member's_sign": {"agree": 1, "disagree": 0, "too_close_to_tell": 1}, "on_each_pair's_order": {"agree": 1, "disagree": 0}}}, "barrier_eV": {"count": 2, "mean": {"r²SCAN": 0.84, "PBEsol": 0.95, "RPBE": 0.76}, "r²SCAN's_range": [0.57, 1.11], "r²SCAN's_standard_error": 0.27, "methods'_agreement_beyond_0.05_eV": {"on_each_member's_sign": {"agree": 2, "disagree": 0}, "on_each_pair's_order": {"agree": 1, "disagree": 0}}}, "activation_over_the_host's_own_atom_eV": {"count": 2, "mean": {"r²SCAN": -0.2, "PBEsol": -0.18, "RPBE": -0.21}, "r²SCAN's_range": [-0.28, -0.12], "r²SCAN's_standard_error": 0.08, "methods'_agreement_beyond_0.05_eV": {"on_each_member's_sign": {"agree": 2, "disagree": 0}, "on_each_pair's_order": {"agree": 1, "disagree": 0}}}}, "on_Ta_sites": {"substitution_energy_eV": {"count": 2, "mean": {"r²SCAN": 0.24, "PBEsol": 0.04, "RPBE": 0.18}, "r²SCAN's_range": [0.0, 0.48], "r²SCAN's_standard_error": 0.24, "methods'_agreement_beyond_0.05_eV": {"on_each_member's_sign": {"agree": 1, "disagree": 0, "too_close_to_tell": 1}, "on_each_pair's_order": {"agree": 1, "disagree": 0}}}, "binding_to_the_vacancy_eV": {"count": 1, "mean": {"r²SCAN": -0.38, "PBEsol": -0.36, "RPBE": -0.32}, "methods'_agreement_beyond_0.05_eV": {"on_each_member's_sign": {"agree": 1, "disagree": 0}}}, "barrier_eV": {"count": 1, "mean": {"r²SCAN": 0.34, "PBEsol": 0.32, "RPBE": 0.31}, "methods'_agreement_beyond_0.05_eV": {"on_each_member's_sign": {"agree": 1, "disagree": 0}}}, "activation_over_the_host's_own_atom_eV": {"count": 1, "mean": {"r²SCAN": -0.07, "PBEsol": 0.0, "RPBE": -0.12}, "methods'_agreement_beyond_0.05_eV": {"on_each_member's_sign": {"agree": 0, "disagree": 0, "too_close_to_tell": 1}}}}}, "hops": [{"hop": 1, "cell": 1, "between_sites_of": "Ta", "no_barrier": "The guest hardly rests at its start, as its path rises by under 0.05 eV, on the band or in the single points.", "no_binding": "The pair falls from its start with hardly any barrier, so that is no resting place.", "substitution_energy_eV": {"r²SCAN": 0.0, "PBEsol": -0.16, "RPBE": -0.03}, "barrier_of_the_host's_own_atom_eV": {"r²SCAN": 0.3, "PBEsol": 0.21, "RPBE": 0.27}, "vacancy's_formation_energy_with_no_guest_eV": {"r²SCAN": 1.76, "PBEsol": 1.9, "RPBE": 1.63}, "in_r²SCAN": {"with_no_vacancy": {"distance_from_the_site_Å": 0.1, "neighbours": {"Ir": {"count": 5, "shortest_Å": 2.6, "mean_Å": 2.69}, "Ta": {"count": 6, "shortest_Å": 2.61, "mean_Å": 2.88}}, "charge_e": -0.67, "volume_Å³": 15.9, "moment_μB": 0.0}, "at_the_start": {"neighbours": {"Ir": {"count": 6, "shortest_Å": 2.64, "mean_Å": 2.83}, "Ta": {"count": 5, "shortest_Å": 2.71, "mean_Å": 3.06}}, "charge_e": -0.37, "volume_Å³": 17.9, "moment_μB": 0.0}}}, {"hop": 2, "cell": 1, "between_sites_of": "Ta", "barrier_eV": {"r²SCAN": 0.34, "PBEsol": 0.32, "RPBE": 0.31}, "end_over_start_eV": {"r²SCAN": -0.12, "PBEsol": -0.07, "RPBE": -0.08}, "substitution_energy_eV": {"r²SCAN": 0.48, "PBEsol": 0.25, "RPBE": 0.39}, "binding_to_the_vacancy_eV": {"r²SCAN": -0.38, "PBEsol": -0.36, "RPBE": -0.32}, "activation_over_the_host's_own_atom_eV": {"r²SCAN": -0.07, "PBEsol": 0.0, "RPBE": -0.12}, "barrier_of_the_host's_own_atom_eV": {"r²SCAN": 0.8, "PBEsol": 0.68, "RPBE": 0.75}, "vacancy's_formation_energy_with_no_guest_eV": {"r²SCAN": 2.48, "PBEsol": 2.58, "RPBE": 2.29}, "log10_of_the_hop's_rate_per_s": {"100 °C": {"r²SCAN": 8.2, "PBEsol": 8.6, "RPBE": 8.7, "spread": 0.5}, "400 °C": {"r²SCAN": 10.6, "PBEsol": 10.8, "RPBE": 10.8, "spread": 0.2}}, "in_r²SCAN": {"with_no_vacancy": {"distance_from_the_site_Å": 0.0, "neighbours": {"Ir": {"count": 4, "shortest_Å": 2.68, "mean_Å": 2.76}, "Ta": {"count": 8, "shortest_Å": 2.68, "mean_Å": 2.87}}, "charge_e": -0.89, "volume_Å³": 16.6, "moment_μB": 0.0}, "at_the_start": {"neighbours": {"Ir": {"count": 4, "shortest_Å": 2.69, "mean_Å": 2.79}, "Ta": {"count": 7, "shortest_Å": 2.7, "mean_Å": 2.9}}, "charge_e": -0.68, "volume_Å³": 18.2, "moment_μB": 0.0, "atoms_near": "Ir 2.05 -0.82 -1.53; Ta -1.89 1.47 -1.25; Ir -1.30 1.58 1.81; Ta 0.59 2.66 0.46; Ir -0.59 -1.21 2.42; Ta 1.78 -1.83 1.15; Ta 2.67 0.96 0.31; Ir -0.53 -0.65 -2.85; Ta 0.96 1.73 -2.28; Ta -2.85 -0.32 0.99; Ta 1.28 0.75 2.78"}, "at_the_top": {"neighbours": {"Ir": {"count": 4, "shortest_Å": 2.69, "mean_Å": 2.85}, "Ta": {"count": 6, "shortest_Å": 2.69, "mean_Å": 3.04}}, "charge_e": -0.52, "volume_Å³": 18.9, "moment_μB": 0.0, "atoms_near": "Ir -0.02 0.04 -2.69; Ta -1.34 2.13 -0.97; Ir -0.03 -0.48 2.70; Ta -2.38 0.37 1.34; Ir 2.50 -0.10 -1.22; Ta 2.26 -1.04 1.38; Ta -2.43 -0.75 -1.49; Ir -0.80 2.27 2.09; Ta 1.45 2.46 -2.02; Ta 1.02 3.28 0.71"}, "moving_most_across_the_top": "the guest", "at_the_end": {"neighbours": {"Ir": {"count": 5, "shortest_Å": 2.82, "mean_Å": 2.96}, "Ta": {"count": 7, "shortest_Å": 2.8, "mean_Å": 3.05}}, "charge_e": -0.51, "volume_Å³": 18.7, "moment_μB": 0.0}, "jump_Å": 2.61, "neighbours_left_behind": 7, "other_atoms_that_moved_over_1_Å": [], "band": [[0.0, 0.0], [0.4, 0.17], [0.9, 0.3], [1.4, 0.23], [1.8, 0.07], [2.2, -0.08], [2.6, -0.17]], "moved_with_spin": false, "rise_in_the_cell's_pressure_from_start_to_top_GPa": -0.37, "estimated_change_at_a_relaxed_volume_eV": {"barrier": -0.03}}}, {"hop": 3, "cell": 2, "between_sites_of": "Ir", "end_over_start_eV": {"r²SCAN": -0.62, "PBEsol": -0.42, "RPBE": -0.61}, "substitution_energy_eV": {"r²SCAN": 0.64, "PBEsol": 0.44, "RPBE": 0.55}, "binding_to_the_vacancy_eV": {"r²SCAN": -0.08, "PBEsol": -0.1, "RPBE": -0.08}, "activation_over_the_host's_own_atom_eV": {"r²SCAN": -0.12, "PBEsol": -0.1, "RPBE": -0.13}, "barrier_of_the_host's_own_atom_eV": {"r²SCAN": 1.31, "PBEsol": 1.44, "RPBE": 1.19}, "vacancy's_formation_energy_with_no_guest_eV": {"r²SCAN": 3.1, "PBEsol": 3.02, "RPBE": 2.92}, "log10_of_the_hop's_rate_per_s": {"100 °C": {"r²SCAN": -2.1, "PBEsol": -3.9, "RPBE": -0.4, "spread": 3.5}, "400 °C": {"r²SCAN": 4.8, "PBEsol": 3.8, "RPBE": 5.8, "spread": 2.0}}, "in_r²SCAN": {"with_no_vacancy": {"distance_from_the_site_Å": 0.0, "neighbours": {"Ir": {"count": 6, "shortest_Å": 2.65, "mean_Å": 2.81}, "Ta": {"count": 6, "shortest_Å": 2.7, "mean_Å": 2.81}}, "charge_e": -0.7, "volume_Å³": 15.9, "moment_μB": 0.0}, "at_the_start": {"neighbours": {"Ir": {"count": 5, "shortest_Å": 2.71, "mean_Å": 2.9}, "Ta": {"count": 6, "shortest_Å": 2.67, "mean_Å": 2.78}}, "charge_e": -0.92, "volume_Å³": 18.2, "moment_μB": 0.0, "atoms_near": "Ta -1.20 -0.79 -2.25; Ta 1.08 1.63 -1.82; Ta 2.50 -0.66 0.75; Ir 1.16 2.31 0.81; Ir -1.94 -1.82 0.54; Ta -2.70 0.59 0.14; Ta 0.62 -2.80 -0.30; Ir -0.01 -1.80 2.26; Ir -1.16 2.66 -0.56; Ta 0.79 0.54 2.85; Ir -1.29 2.02 2.15"}, "at_the_top": {"neighbours": {"Ir": {"count": 2, "shortest_Å": 3.06, "mean_Å": 3.16}, "Ta": {"count": 8, "shortest_Å": 2.56, "mean_Å": 2.94}}, "charge_e": -1.08, "volume_Å³": 20.1, "moment_μB": 0.0, "atoms_near": "Ta 0.10 2.36 -0.97; Ta -2.22 -0.38 -1.35; Ta 1.80 -0.32 1.89; Ta -0.13 -2.53 0.83; Ta 2.20 -0.76 -1.52; Ir 0.25 2.54 1.69; Ir -2.60 -1.28 1.47; Ta -0.02 0.31 -3.34; Ta -0.03 -2.73 -2.06; Ta 2.78 2.00 0.63"}, "moving_most_across_the_top": "the guest", "at_the_end": {"neighbours": {"Ir": {"count": 1, "shortest_Å": 2.88, "mean_Å": 2.88}, "Ta": {"count": 9, "shortest_Å": 2.59, "mean_Å": 2.84}}, "charge_e": -1.47, "volume_Å³": 20.7, "moment_μB": 0.0}, "jump_Å": 2.51, "neighbours_left_behind": 7, "other_atoms_that_moved_over_1_Å": ["Ir 1.2"], "band": [[0.0, 0.0], [0.0, 0.06], [0.0, 0.02], [0.2, 0.13], [0.7, 0.58], [1.4, 1.04], [2.0, 0.7], [2.4, -0.1], [2.4, -0.42], [2.5, -0.47], [2.5, -0.57]], "moved_with_spin": false, "rise_in_the_cell's_pressure_from_start_to_top_GPa": 0.79, "estimated_change_at_a_relaxed_volume_eV": {"barrier": 0.03}}}, {"hop": 4, "cell": 3, "between_sites_of": "Ir", "barrier_eV": {"r²SCAN": 0.57, "PBEsol": 0.65, "RPBE": 0.53}, "end_over_start_eV": {"r²SCAN": 0.36, "PBEsol": 0.39, "RPBE": 0.35}, "substitution_energy_eV": {"r²SCAN": 0.56, "PBEsol": 0.36, "RPBE": 0.5}, "binding_to_the_vacancy_eV": {"r²SCAN": 0.04, "PBEsol": 0.07, "RPBE": 0.06}, "activation_over_the_host's_own_atom_eV": {"r²SCAN": -0.28, "PBEsol": -0.26, "RPBE": -0.3}, "barrier_of_the_host's_own_atom_eV": {"r²SCAN": 0.81, "PBEsol": 0.84, "RPBE": 0.77}, "vacancy's_formation_energy_with_no_guest_eV": {"r²SCAN": 2.31, "PBEsol": 2.32, "RPBE": 2.15}, "log10_of_the_hop's_rate_per_s": {"100 °C": {"r²SCAN": 5.1, "PBEsol": 4.1, "RPBE": 5.7, "spread": 1.6}, "400 °C": {"r²SCAN": 8.9, "PBEsol": 8.3, "RPBE": 9.2, "spread": 0.9}}, "in_r²SCAN": {"with_no_vacancy": {"distance_from_the_site_Å": 0.1, "neighbours": {"Ir": {"count": 4, "shortest_Å": 2.68, "mean_Å": 2.81}, "Ta": {"count": 7, "shortest_Å": 2.64, "mean_Å": 2.85}}, "charge_e": -0.85, "volume_Å³": 17.2, "moment_μB": 0.0}, "at_the_start": {"neighbours": {"Ir": {"count": 3, "shortest_Å": 2.68, "mean_Å": 2.79}, "Ta": {"count": 7, "shortest_Å": 2.63, "mean_Å": 2.87}}, "charge_e": -0.86, "volume_Å³": 18.3, "moment_μB": 0.0, "atoms_near": "Ta 1.75 0.95 1.71; Ta 0.40 0.84 -2.48; Ir -0.28 -0.66 2.59; Ir -1.15 -1.34 -2.07; Ta -0.55 -2.66 0.43; Ta -2.18 1.25 -1.17; Ta -1.10 1.85 1.78; Ir 2.17 1.90 -0.74; Ta 3.04 -0.80 -0.29; Ta 0.01 3.29 -0.42; Ta -3.26 0.13 1.39"}, "at_the_top": {"neighbours": {"Ir": {"count": 4, "shortest_Å": 2.71, "mean_Å": 3.05}, "Ta": {"count": 8, "shortest_Å": 2.51, "mean_Å": 3.01}}, "charge_e": -0.73, "volume_Å³": 19.0, "moment_μB": 0.0}, "moving_most_across_the_top": "the guest", "at_the_end": {"neighbours": {"Ir": {"count": 2, "shortest_Å": 2.71, "mean_Å": 2.81}, "Ta": {"count": 7, "shortest_Å": 2.53, "mean_Å": 2.82}}, "charge_e": -0.86, "volume_Å³": 18.6, "moment_μB": 0.0}, "jump_Å": 2.22, "neighbours_left_behind": 6, "other_atoms_that_moved_over_1_Å": [], "band": [[0.0, 0.0], [0.1, 0.05], [0.6, 0.24], [1.1, 0.44], [1.5, 0.55], [2.1, 0.38], [2.2, 0.37]], "moved_with_spin": false, "rise_in_the_cell's_pressure_from_start_to_top_GPa": 0.26, "estimated_change_at_a_relaxed_volume_eV": {"barrier": 0.01}}}], "run_times": ["r²SCAN relaxations and elastic bands in our DFT code, for a hop into a vacancy, 3 runs (99 atoms): 33 to 50 s each on one H200.", "searches for lower electronic states, and single points in r²SCAN, PBEsol and RPBE, in our DFT code, 6 runs (99 to 100 atoms): 58 to 162 s each on one H200.", "a search for paths on the learned potential PET-MAD-S 1.6, 4 runs (99 atoms): 462 to 542 s each on 4 vCPUs (AMD EPYC, Intel Xeon).", "r²SCAN relaxations and elastic bands in our DFT code, for a hop into a vacancy, 5 runs (99 atoms): 38 to 58 s each on one H100.", "searches for lower electronic states, and single points in r²SCAN, PBEsol and RPBE, in our DFT code, 9 runs (99 to 100 atoms): 60 to 191 s each on one H100.", "r²SCAN relaxations in our DFT code, of a guest on the host's site, 4 runs (100 atoms): 274 to 506 s each on 8 vCPUs (AMD EPYC 9755).", "r²SCAN relaxation of an element's crystal in our DFT code, 3 runs (1 atoms): 9 to 21 s each on 8 vCPUs (AMD EPYC).", "PBEsol relaxation of an element's crystal in our DFT code, 3 runs (1 atoms): 7 to 16 s each on 8 vCPUs (AMD EPYC).", "RPBE relaxation of an element's crystal in our DFT code, 3 runs (1 atoms): 7 to 20 s each on 8 vCPUs (AMD EPYC)."]}